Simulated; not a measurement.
{"material": "amorphous LaAlO₃", "defect": "O vacancy", "method": "These results are calculated by density functional theory, in the hybrid HSE06 unless a key names another functional. The film is modelled by 6 periodic cells, with no surface, which were chosen from 8 for a low energy and a wide gap. First the learned potential PET-MAD-S 1.6 quenched them from the melt at about 60 K/ps, with springs to keep hot anions from pairing. r²SCAN then aged each by keeping whichever of over 100 local disturbances lowered it, and r²SCAN+rVV10 relaxed it to zero stress. Plain r²SCAN then relaxed its atoms once more. Each site is a random O atom of a cell. The film only relaxes about the defect, and isn't melted or annealed with it. The search can move the defect by a bond or more, and to another place at each charge. Our plane-wave PAW DFT code relaxed each charge at fixed volume and spin, first in r²SCAN (500 eV) from distorted starts and from the neighbouring charges' structures, and then in HSE06 (450 eV) from the best of those, at the k-point (¼, ¼, ¼), with Γ too for the band edges. Spin–orbit coupling and zero-point motion are left out. Charged cells have Kumagai and Oba's correction, and vertical levels that of Gake et al., both in our own code, with the film's dielectric constants from perturbation theory in r²SCAN, at Γ in one to three of its cells.", "known_error": "In our tests, mostly on vacancies, H and main-group guests in oxides and nitrides, a site's thermodynamic level in HSE06 moved by 0.05 eV in VASP at the same structures (root mean square), by 0.2 in a cell four times as large, and by 0.2 with 60% more starts, which moved a mean of six sites by 0.1. Most hardly moved, and a few by 1 eV or more. Those starts moved HSE06's vertical levels by 0.4 eV, and formation energies in both HSE06 and r²SCAN by 0.2, apart from two sites in Si₃N₄. Where we compared them, HSE06's gaps of such cells lay from about 1.5 eV under measured ones (SiO₂ and AlN) to about 1 over (Nb₂O₅), so whether a level near an edge is in a real film's gap isn't settled.", "check_against_measurements": "In HSE06, eleven vertical levels in amorphous oxides were 0.9 eV from measured absorption, photoemission and detrapping energies (root mean square), which misses our bar of 0.6, though an absorption also has the attraction that these leave out. The error in a change was 1.2 eV, against 2.1 for predicting none. HSE06's thermodynamic levels in two silicate glasses failed against redox potentials in melts: under 80% of pairs were in order, and changes were worse than predicting none. A melt compensates each charge and these cells don't, and the errors follow the defect's charge, by about 1 eV for each unit.", "definitions": "A level is the Fermi level at which two relaxed charges are equal in energy, whatever barrier lies between them. A vertical level keeps the atoms of its first charge, and has no attraction between electron and hole. Each method's edges are its own highest filled and lowest empty levels of the same cell with nothing added. They can be tail states, and they and the film's own traps can lie on the miscoordinated atoms that a fast quench leaves. U is the level at which a charge gains an electron less that at which it loses one. It is given only at sites where every carrier is on or beside the defect, so its mean needn't be the difference of the mean levels. A carrier counts as spread if under about half of it lies in a sphere of 15 atoms' volume. So small a cell can't hold a shallow, hydrogen-like state. A state with no unpaired electron is spin-restricted. Each method has its own state of each charge, which is the lowest that it found, except that one with a spread carrier has to be 0.7 eV lower to count, and one with a carrier trapped elsewhere 0.5 eV. Charges that weren't tried can be lower, as the film itself can trap further carriers. A bond is any contact within 0.45 Å of the covalent radii's sum that no third atom bridges at over 80°. Formation energies have the Fermi level at the method's own valence edge, and exchange atoms with O₂ molecules. They leave out what the glass itself gained, where undoing the defect shows a gain. That as first relaxed is of the vacancy where it was made, with no search.", "charges_tried": ["+2", "+1", "0", "−1", "−2"], "sites": 6, "levels": [{"charges": "+2/+1", "above_valence_edge_in_hse06_ev": {"mean": 3.64, "standard_deviation": 0.67, "sites": 6}, "below_conduction_edge_in_hse06_ev": {"mean": 1.62, "standard_deviation": 0.65, "sites": 6}, "above_valence_edge_by_site_in_hse06_ev": [3.24, 4.11, 4.21, 3.44, 4.26, 2.6], "above_valence_edge_in_r2scan_ev": {"mean": 2.82, "standard_deviation": 0.67, "sites": 6}}, {"charges": "+1/0", "above_valence_edge_in_hse06_ev": {"mean": 3.55, "standard_deviation": 0.73, "sites": 6}, "below_conduction_edge_in_hse06_ev": {"mean": 1.72, "standard_deviation": 0.7, "sites": 6}, "above_valence_edge_by_site_in_hse06_ev": [3.58, 2.99, 4.28, 4.0, 4.05, 2.38], "above_valence_edge_in_r2scan_ev": {"mean": 2.85, "standard_deviation": 0.73, "sites": 6}}, {"charges": "0/−1", "above_valence_edge_in_hse06_ev": {"mean": 4.78, "standard_deviation": 0.23, "sites": 6}, "below_conduction_edge_in_hse06_ev": {"mean": 0.48, "standard_deviation": 0.19, "sites": 6}, "above_valence_edge_by_site_in_hse06_ev": [4.45, 5.07, 4.97, 4.84, 4.64, 4.73], "above_valence_edge_where_all_carriers_are_on_or_beside_the_defect_in_hse06_ev": {"mean": 4.77, "standard_deviation": 0.25, "sites": 5}, "above_valence_edge_in_r2scan_ev": {"mean": 3.93, "standard_deviation": 0.24, "sites": 6}, "notes_on_hse06": ["At 1 of the 6 sites a carrier lies mainly on the film's atoms beyond the defect's first neighbours at charge −1, in a trap that the film has anyway or that the defect made, or the defect has moved."]}, {"charges": "−1/−2", "above_valence_edge_in_hse06_ev": {"mean": 4.91, "standard_deviation": 0.33, "sites": 6}, "below_conduction_edge_in_hse06_ev": {"mean": 0.36, "standard_deviation": 0.33, "sites": 6}, "above_valence_edge_by_site_in_hse06_ev": [5.21, 4.38, 5.01, 5.24, 4.93, 4.68], "above_valence_edge_where_all_carriers_are_on_or_beside_the_defect_in_hse06_ev": {"mean": 4.96, "standard_deviation": 0.22, "sites": 4}, "above_valence_edge_in_r2scan_ev": {"mean": 4.16, "standard_deviation": 0.27, "sites": 6}, "notes_on_hse06": ["At 1 of the 6 sites a carrier lies mainly on the film's atoms beyond the defect's first neighbours at charge −2, in a trap that the film has anyway or that the defect made, or the defect has moved.", "At 1 of the 6 sites a carrier lies mainly on the film's atoms beyond the defect's first neighbours at charge −1 and −2, in a trap that the film has anyway or that the defect made, or the defect has moved."]}, {"charges": "+2/0", "above_valence_edge_in_hse06_ev": {"mean": 3.6, "standard_deviation": 0.63, "sites": 6}, "below_conduction_edge_in_hse06_ev": {"mean": 1.67, "standard_deviation": 0.61, "sites": 6}, "above_valence_edge_by_site_in_hse06_ev": [3.41, 3.55, 4.25, 3.72, 4.16, 2.49], "above_valence_edge_in_r2scan_ev": {"mean": 2.83, "standard_deviation": 0.65, "sites": 6}}, {"charges": "0/−2", "above_valence_edge_in_hse06_ev": {"mean": 4.85, "standard_deviation": 0.14, "sites": 6}, "below_conduction_edge_in_hse06_ev": {"mean": 0.42, "standard_deviation": 0.1, "sites": 6}, "above_valence_edge_by_site_in_hse06_ev": [4.83, 4.72, 4.99, 5.04, 4.79, 4.7], "above_valence_edge_where_all_carriers_are_on_or_beside_the_defect_in_hse06_ev": {"mean": 4.83, "standard_deviation": 0.12, "sites": 4}, "above_valence_edge_in_r2scan_ev": {"mean": 4.05, "standard_deviation": 0.13, "sites": 6}, "notes_on_hse06": ["At 2 of the 6 sites a carrier lies mainly on the film's atoms beyond the defect's first neighbours at charge −2, in a trap that the film has anyway or that the defect made, or the defect has moved."]}], "vertical_levels": [{"from_charge": "+2", "to_charge": "+1", "above_valence_edge_in_hse06_ev": {"mean": 4.99, "standard_deviation": 0.28, "sites": 5}, "below_conduction_edge_in_hse06_ev": {"mean": 0.27, "standard_deviation": 0.24, "sites": 5}, "above_valence_edge_by_site_in_hse06_ev": [4.86, null, 5.15, 5.21, 5.16, 4.55], "notes_on_hse06": ["At 1 of the 6 sites there is no value, as a carrier lay away from the defect, the orbital nearest the gap wasn't the defect's, the changed state wasn't found on it, or a calculation failed. The mean leaves such sites out."]}, {"from_charge": "+1", "to_charge": "+2", "above_valence_edge_in_hse06_ev": {"mean": 1.93, "standard_deviation": 1.0, "sites": 6}, "below_conduction_edge_in_hse06_ev": {"mean": 3.34, "standard_deviation": 0.98, "sites": 6}, "above_valence_edge_by_site_in_hse06_ev": [1.46, 1.83, 2.94, 1.82, 3.1, 0.41]}, {"from_charge": "+1", "to_charge": "0", "above_valence_edge_in_hse06_ev": {"mean": 4.88, "standard_deviation": 0.57, "sites": 6}, "below_conduction_edge_in_hse06_ev": {"mean": 0.39, "standard_deviation": 0.55, "sites": 6}, "above_valence_edge_by_site_in_hse06_ev": [4.88, 5.0, 5.33, 5.04, 5.27, 3.76], "notes_on_hse06": ["At 2 of the 6 sites it lies within the conduction band."]}, {"from_charge": "0", "to_charge": "+1", "above_valence_edge_in_hse06_ev": {"mean": 1.67, "standard_deviation": 0.86, "sites": 6}, "below_conduction_edge_in_hse06_ev": {"mean": 3.59, "standard_deviation": 0.81, "sites": 6}, "above_valence_edge_by_site_in_hse06_ev": [0.52, 1.44, 2.25, 2.89, 1.94, 1.0]}, {"from_charge": "0", "to_charge": "−1", "above_valence_edge_in_hse06_ev": {"mean": 5.77, "standard_deviation": 0.05, "sites": 2}, "below_conduction_edge_in_hse06_ev": {"mean": -0.47, "standard_deviation": 0.07, "sites": 2}, "above_valence_edge_by_site_in_hse06_ev": [null, 5.81, 5.74, null, null, null], "notes_on_hse06": ["At 4 of the 6 sites there is no value, as a carrier lay away from the defect, the orbital nearest the gap wasn't the defect's, the changed state wasn't found on it, or a calculation failed. The mean leaves such sites out.", "At 2 of the 6 sites it lies within the conduction band."]}, {"from_charge": "−1", "to_charge": "0", "above_valence_edge_in_hse06_ev": {"mean": 3.72, "standard_deviation": 0.38, "sites": 5}, "below_conduction_edge_in_hse06_ev": {"mean": 1.53, "standard_deviation": 0.33, "sites": 5}, "above_valence_edge_by_site_in_hse06_ev": [3.38, 4.18, 4.05, null, 3.35, 3.62], "notes_on_hse06": ["At 1 of the 6 sites there is no value, as a carrier lay away from the defect, the orbital nearest the gap wasn't the defect's, the changed state wasn't found on it, or a calculation failed. The mean leaves such sites out."]}, {"from_charge": "−1", "to_charge": "−2", "above_valence_edge_in_hse06_ev": {"mean": 5.84, "standard_deviation": 0.13, "sites": 4}, "below_conduction_edge_in_hse06_ev": {"mean": -0.61, "standard_deviation": 0.1, "sites": 4}, "above_valence_edge_by_site_in_hse06_ev": [5.92, null, 5.94, null, 5.66, 5.84], "notes_on_hse06": ["At 4 of the 6 sites it lies within the conduction band.", "At 2 of the 6 sites there is no value, as a carrier lay away from the defect, the orbital nearest the gap wasn't the defect's, the changed state wasn't found on it, or a calculation failed. The mean leaves such sites out."]}, {"from_charge": "−2", "to_charge": "−1", "above_valence_edge_in_hse06_ev": {"mean": 4.0, "standard_deviation": 0.61, "sites": 3}, "below_conduction_edge_in_hse06_ev": {"mean": 1.2, "standard_deviation": 0.61, "sites": 3}, "above_valence_edge_by_site_in_hse06_ev": [4.49, null, null, null, 4.21, 3.32], "notes_on_hse06": ["At 3 of the 6 sites there is no value, as a carrier lay away from the defect, the orbital nearest the gap wasn't the defect's, the changed state wasn't found on it, or a calculation failed. The mean leaves such sites out."]}], "u_by_charge_in_hse06_ev": {"+1": {"mean": -0.1, "standard_deviation": 0.59, "sites": 6}, "0": {"mean": 1.32, "standard_deviation": 0.83, "sites": 5}, "−1": {"mean": 0.26, "standard_deviation": 0.36, "sites": 4}}, "neutral_formation_energy_as_first_relaxed_in_hse06_ev": {"mean": 6.07, "standard_deviation": 0.22, "sites": 6}, "neutral_formation_energy_as_first_relaxed_in_r2scan_ev": {"mean": 6.33, "standard_deviation": 0.2, "sites": 6}, "states_in_hse06": [{"charge": "+2", "sites_where_it_is_the_lowest_of_the_charges_tried_somewhere_in_the_gap": 6, "sites_by_unpaired_electrons": {"0": 6}, "formation_energy_in_hse06_ev": {"mean": -1.13, "standard_deviation": 1.4, "sites": 6}, "formation_energy_in_r2scan_ev": {"mean": 0.66, "standard_deviation": 1.44, "sites": 6}}, {"charge": "+1", "sites_by_where_its_carriers_lie": {"on or beside the defect": 6}, "sites_where_it_is_the_lowest_of_the_charges_tried_somewhere_in_the_gap": 3, "sites_by_unpaired_electrons": {"1": 6}, "sites_by_element_with_most_spin": {"Al": 4, "La": 2}, "formation_energy_in_hse06_ev": {"mean": 2.51, "standard_deviation": 0.83, "sites": 6}, "formation_energy_in_r2scan_ev": {"mean": 3.47, "standard_deviation": 0.83, "sites": 6}}, {"charge": "0", "sites_by_where_its_carriers_lie": {"on or beside the defect": 6}, "sites_where_it_is_the_lowest_of_the_charges_tried_somewhere_in_the_gap": 6, "sites_by_unpaired_electrons": {"0": 6}, "formation_energy_in_hse06_ev": {"mean": 6.06, "standard_deviation": 0.22, "sites": 6}, "formation_energy_in_r2scan_ev": {"mean": 6.32, "standard_deviation": 0.2, "sites": 6}}, {"charge": "−1", "sites_by_where_its_carriers_lie": {"on or beside the defect": 5, "some trapped elsewhere in the film": 1}, "sites_where_it_is_the_lowest_of_the_charges_tried_somewhere_in_the_gap": 4, "sites_by_unpaired_electrons": {"1": 6}, "sites_by_element_with_most_spin": {"La": 6}, "formation_energy_in_hse06_ev": {"mean": 10.84, "standard_deviation": 0.28, "sites": 6}, "formation_energy_in_r2scan_ev": {"mean": 10.25, "standard_deviation": 0.28, "sites": 6}}, {"charge": "−2", "sites_by_where_its_carriers_lie": {"on or beside the defect": 4, "some trapped elsewhere in the film": 2}, "sites_where_it_is_the_lowest_of_the_charges_tried_somewhere_in_the_gap": 6, "sites_by_unpaired_electrons": {"0": 6}, "formation_energy_in_hse06_ev": {"mean": 15.75, "standard_deviation": 0.36, "sites": 6}, "formation_energy_in_r2scan_ev": {"mean": 14.42, "standard_deviation": 0.33, "sites": 6}}], "film": {"cells": 6, "atoms_in_a_cell": {"Al": 21, "La": 21, "O": 63}, "atoms_of_all_its_cells_by_number_of_bonds_in_r2scan": {"Al": {"4": 109, "5": 17}, "La": {"5": 3, "6": 33, "7": 62, "8": 23, "9": 5}, "O": {"3": 127, "4": 239, "5": 12}}, "density_in_r2scan_rvv10_g_per_cm3": 4.96, "static_dielectric_constant_in_r2scan": 16.1, "electronic_dielectric_constant_in_r2scan": 3.51, "gap_in_hse06_ev": 5.27, "gap_in_r2scan_ev": 4.18, "cells_found_to_trap_one_hole_stably_with_nothing_added_in_hse06": "6 of 6", "level_of_that_hole_above_valence_edge_in_hse06_ev": {"mean": 0.91, "standard_deviation": 0.12, "sites": 6}, "cells_found_to_trap_one_electron_stably_with_nothing_added_in_hse06": "6 of 6", "level_of_that_electron_above_valence_edge_in_hse06_ev": {"mean": 4.81, "standard_deviation": 0.15, "sites": 6}}, "run_times": ["a batch of r²SCAN relaxations in our DFT code, 185 runs (104 to 105 atoms): 17 to 2,130 s each on 16 vCPUs (AMD EPYC).", "a batch of r²SCAN single points in our DFT code, 6 runs (105 atoms): 11 to 14 s each on 16 vCPUs (AMD EPYC).", "a batch of HSE06 relaxations in our DFT code, 48 runs (2 to 105 atoms): 22 to 1,559 s each on 16 vCPUs (AMD EPYC).", "a batch of HSE06 single points in our DFT code, 12 runs (104 to 105 atoms): 31 to 1,443 s each on 16 vCPUs (AMD EPYC)."]}